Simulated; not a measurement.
{"formula": "Sc6IrSe2", "space_group": "P-62m", "property": "orbital make-up of the electronic states", "method": {"name": "r²SCAN, with Löwdin's projections of the states", "program": "our DFT code", "known_error": "In our tests on 61 crystals, our DFT code and VASP agreed within 0.05 eV on a centre and 1 point on a share nine times in ten, but another choice of orbitals often changes a share by 10 to 60% of itself, and typically moves a centre by 0.1 eV, or by 0.3 for an early metal's d and 0.7 for a metal's p."}, "notes": ["Our DFT code projects the states on free atoms' orbitals, made orthogonal by Löwdin's method, and our own script averages over energy, so counts and shares are approximate.", "A shell's centre is the mean energy of the middle 80% of its filled states, over all its element's atoms, and its marks are the means around their 10% and 90% points. Its count includes its share of the bonds, so a formally empty shell has one too.", "Energies are from the Fermi level, and states are counted down to −12 eV, or −17 for Sc 3d and Se 4p. A shell may have gaps between its marks, so its centre is a mean and needn't be a level. Weight in a distant band can pull a mark far out, and the centre too.", "Densities of states are of both spins, and are converged to about 5%, except beside narrow peaks and in dips. Those at the Fermi level are averaged over about 0.1 eV, so beside a steep edge they take in its tail.", "The rest of the states lies in shells that aren't named, such as most elements' outer s, or in no orbital, as between the atoms. Most metals' empty p shells aren't projected on, so their neighbours' counts and shares take in part of that weight.", "The d shell of Sc is wide enough to take in part of the neighbours' states, so its weight in the filled states and at the Fermi level can be too high.", "These states are calculated without spin–orbit coupling, which would split Ir 5d and Se 4p."], "values": {"filled_shells": {"Sc 3d": {"electrons_per_atom": 1.9, "centre_eV": -1.81, "lower_mark_eV": -5.2, "upper_mark_eV": -0.2}, "Ir 5d": {"electrons_per_atom": 8.1, "centre_eV": -3.36, "lower_mark_eV": -3.8, "upper_mark_eV": -2.6}, "Se 4p": {"electrons_per_atom": 4.7, "centre_eV": -5.16, "lower_mark_eV": -6.2, "upper_mark_eV": -3.5}}, "states_at_the_fermi_level_per_eV_per_atom": 0.93, "mean_states_per_eV_per_atom_in_ranges_from_the_fermi_level": {"−1.5 to 0 eV": 0.69, "−0.3 to 0 eV": 0.92, "0 to 0.3 eV": 1.06, "0 to 1.5 eV": 0.92}, "shares_at_the_fermi_level_percent": {"Sc 3d": 81, "Ir 5d": 5, "Se 4p": 1, "the rest": 12}, "states_at_the_fermi_level_per_eV_per_atom_of_its_element": {"Sc 3d": 1.13, "Ir 5d": 0.46, "Se 4p": 0.046}}, "structure": {"cell": {"a": 7.46, "c": 3.748}, "sites": [["Sc", "3f", 0.397, 0, 0], ["Sc", "3g", 0.7488, 0, 0.5], ["Ir", "1a", 0, 0, 0], ["Se", "2d", "1/3", "2/3", 0.5]], "relaxed_in": "r²SCAN", "starting_structure": "a calculated one from the Open Quantum Materials Database"}, "ground_state": {"method": "r²SCAN", "program": "our DFT code", "energy_above_hull_meV_per_atom": 96, "magnetic_order": "none"}, "notes_on_the_results": {"notes": ["Within 1.5 eV of the Fermi level the density of states, per eV and atom and averaged over about 0.1 eV, is highest (1.11) at +1.10 eV. Within 1.5 eV of the Fermi level it is lowest (0.29) at −0.65 eV."]}, "run_times": {"this_property": ["Our DFT code, r²SCAN single point with density of states (9 atoms, 360 k-points, 1,800-point k-mesh for the density of states): 19 s on 16 vCPUs (AMD EPYC)."]}}